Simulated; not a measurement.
{"formula": "V2AlC", "space_group": "P6_3/mmc", "property": "surface energy and work function", "of": {"face": "(1 0 -1 1)", "terminations": ["C, with Al at 0.21 Å beneath it as cut", "Al, with V at 0.41 Å beneath it as cut"]}, "method": {"name": "r²SCAN on a slab", "program": "dft", "known_error": "In our r²SCAN tests, work functions were 0.2 eV too low on average and up to 0.7 (37 faces of 16 crystals), and five elements' mean surface energies within 21% of measurement; compounds' are untested."}, "notes": ["The surface stress is rough: in our test on one face of a metal, it went from 0.8 to 1.9 N/m with the mesh and the thickness.", "The cut breaks 28.6 V–V (2.80 to 2.89 Å), 13.0 V–C (2.01 Å), 10.4 Al–Al (2.89 Å) and 10.4 V–Al (2.72 Å) bonds per nm², for the two new faces together.", "The slab's two sides differ, so its energy and stress are their means, and any pair of numbers is in the order of the terminations.", "The slab is bare and stoichiometric. A learned potential (PET-OMat) chose its cut and starting positions, from which r²SCAN relaxed it, with its middle held. A reconstruction may have been missed, and no other thickness was tried."], "structure": {"cell": {"a": 2.885, "c": 13.117}, "sites": [["V", "4f", "1/3", "2/3", 0.5856], ["Al", "2c", "1/3", "2/3", 0.25], ["C", "2a", 0, 0, 0]], "relaxed_in": "r²SCAN", "starting_structure": "a calculated one from the Materials Project", "slab": {"atoms": 40, "thickness_A": 12.3, "surface_cell": {"a": 2.89, "b": 13.43, "gamma": 83.8}}}, "values": {"mean_surface_energy_J_per_m2": 2.74, "work_function_eV": [4.73, 4.25], "mean_tensile_surface_stress_averaged_over_directions_N_per_m": 1.3, "outer_atoms_move_out_from_slab_middle_A": [{"C": -0.13}, {"Al": -0.06}]}, "ground_state": {"method": "r²SCAN", "program": "dft", "energy_above_hull_meV_per_atom": 0, "magnetic_order": "none"}, "notes_on_the_results": {"notes": ["Another cut of this face gives 2.64 J/m²."]}, "run_times": {"this_property": ["The learned potential PET-OMat, first guess at the structure, which DFT may not use (8 atoms): 9 s on 4 vCPUs (AMD EPYC).", "The learned potential PET-OMat, screening and relaxations of candidate slabs, 3 runs (at most 112 atoms): from 48 s (1 face) to 2.3 min (13 faces) on 16 vCPUs (AMD EPYC), summing to 3.9 min.", "r²SCAN relaxation in a fixed cell (8 atoms, 169 k-points, cell with vacuum, 4 steps): 23 s on 4 vCPUs (AMD EPYC).", "r²SCAN relaxation in a fixed cell, 3 runs (cell with vacuum): from 2.1 min (40 atoms, 39 k-points, 5 steps) to 13 min (80 atoms, 21 k-points, 7 steps) on 16 vCPUs, summing to 25 min.", "r²SCAN single point, 4 runs (8 atoms): from 11 s (1,805 k-points) to 3.7 min (2,565 k-points) on 4 vCPUs, summing to 5.7 min.", "r²SCAN single point, 4 runs: from 67 s (40 atoms, 95 k-points, cell with vacuum) to 6.9 min (80 atoms, 50 k-points, cell with vacuum) on 16 vCPUs, summing to 12 min.", "Together these used 11 vCPU-hours.", "These runs were for 4 cuts of its faces together."]}}